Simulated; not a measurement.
{"material": "amorphous SiO₂/largely crystalline HfO₂ with an oxide layer of 75% P and 25% Ta", "family": "dipole layers between amorphous silica and largely crystalline hafnia", "design": {"dopant": "Ta", "codopant": "P", "share": 75}, "added_cations_1e14_per_cm2": {"P": 5.44, "Ta": 1.81}, "method": "Learned potentials made this structure. NEP89 quenched the two films, and PET-MAD relaxed them, and then, with every mass set to 25 u, melted the middle of the stack at 5000 K, held it at 3200 K for 4.5 ps, cooled it to 1400 K in 9 ps and then to 100 K, and relaxed it. r²SCAN at 500 eV (PAW, Γ point, dipole correction) then relaxed it for up to 12 steps, towards 0.12 eV/Å. Atoms tagged 0 stayed where the potentials put them, and those tagged 2 moved as one body. The undoped stacks' and crystalline oxides' values were calculated beforehand in the DFT code, with the same PAW files. A threshold shift is the vacuum step of a blank, which is the same stack with a layer of HfO₂, less this stack's. In trials with P alone, no chain of bonds joined the silica to the hafnia in 3 of 16 cells. The shift of such a cell is that of two separate faces with the oxide between them, and not of a bonded gate stack.", "check_against_measurements": "This method missed its check: for six elements, differences between mean shifts were 0.32 V off, where 0.25 was allowed and predicting no change gives 0.44. That supports a large change's direction, and not its size. The other quantities are unchecked.", "limits": "There is no silicon channel, gate metal or fixed charge, and the layer was put at the interface by hand. The potentials have no explicit long-range electrostatics. PET-MAD's energies favour large dipoles more than r²SCAN's do, so it probably exaggerates differences between layers. The slab's free faces can set its gap. The melt's height is fixed by an assumed volume for each oxide, which the added thickness mostly repeats.", "note": "This is one small glass. Its step scatters from glass to glass by 0.6 to 1.2 V, depending on the layer, so only the mean of many is a prediction. A state's shares are as the DFT code divides it among the atoms, and another division would give other shares.", "zero_of_the_shifts": "The blank only adds HfO₂ to HfO₂, which should shift nothing, yet its vacuum step lies 0.26 ± 0.05 V from that of the stack with no layer, for an unknown cause. So the zero of these shifts is unsure by about that much, and those from the blank were mostly more negative than the measured ones.", "r2SCAN": {"vacuum_step_hafnia_less_silica_eV": -1.475, "slab_gap_eV": 3.612, "highest_filled_state_shares": {"O": 0.93, "Si": 0.0, "Hf": 0.02, "Ta": 0.0, "P": 0.05}, "lowest_empty_state_shares": {"O": 0.43, "Si": 0.0, "Hf": 0.57, "Ta": 0.0, "P": 0.0}, "threshold_shift_V": -0.215, "largest_force_left_eV_per_angstrom": 0.067, "dopants": {"P": {"effective_coordination_number": 3.82, "oxygen_bond_angstrom": 1.538, "share_of_its_oxygens_on_Si": 0.05, "share_of_its_oxygens_on_Hf": 0.5}, "Ta": {"effective_coordination_number": 4.96, "oxygen_bond_angstrom": 1.939, "share_of_its_oxygens_on_Si": 0.27, "share_of_its_oxygens_on_Hf": 0.27}}, "Si_O_Si_bridges": 46, "oxygens_on_one_Si": 4, "O_O_bonds": 0}, "structure_from_the_learned_potentials": {"cell_angstrom": [10.5, 10.5, 30.0], "elements": "O O O O O O O O O Si O O Si Si O Si Si Si O O O O O O O Si O O O O O Si O O O O O O O O O O Si Si Si O Si O O O Si O O O Si Si O O Si Si Si O Si O Si Si O O Si O Si Si O Hf O O O O O O O Hf Hf O O O Hf Hf O Hf O O O Hf Hf O Hf O O O Hf O O O O O O Hf O O O O Hf O O Hf O Hf Hf O O O O Hf O Hf O O O O O Hf O Hf Hf O Hf Hf O Hf O Hf O O O O Ta O O O O P P O P P O O O O O O O P O O O O Ta O P O", "tags": "1001000100101011101011011101100011011110001100100000001011101111101100002221211212211121211222111111121212112122211111221221121112222212212221221111111111111111111111111111", "positions_angstrom": [[2.388, 2.168, 10.361], [7.977, 2.748, 6.794], [0.426, 9.484, 7.376], [2.557, 8.376, 12.017], [2.584, 2.646, 5.667], [4.185, 0.449, 6.128], [9.515, 9.741, 5.19], [1.263, 2.886, 12.602], [2.039, 4.202, 7.693], [7.746, 1.691, 7.99], [0.219, 9.674, 12.058], [6.371, 1.012, 7.533], [2.618, 0.905, 9.372], [0.568, 9.525, 5.75], [5.914, 4.42, 12.635], [5.314, 5.04, 9.575], [10.396, 3.036, 11.743], [9.56, 9.828, 8.164], [6.606, 10.28, 9.973], [1.297, 8.131, 5.253], [8.982, 6.129, 9.856], [4.185, 0.573, 9.549], [8.597, 4.931, 5.553], [10.478, 6.208, 11.819], [7.604, 2.093, 9.582], [2.514, 2.071, 12.0], [0.085, 3.268, 6.165], [7.693, 6.3, 12.72], [5.984, 6.135, 10.578], [8.351, 9.051, 7.409], [9.152, 0.88, 7.994], [5.559, 10.349, 6.786], [3.839, 2.758, 12.578], [10.476, 3.97, 10.44], [2.138, 6.81, 7.428], [1.85, 10.109, 10.029], [9.606, 9.652, 9.768], [6.147, 1.882, 11.741], [10.193, 1.566, 11.081], [9.245, 4.48, 8.137], [2.243, 1.184, 7.819], [7.773, 6.522, 7.504], [10.474, 5.578, 10.334], [4.149, 8.256, 12.336], [9.147, 3.828, 6.628], [1.614, 5.299, 5.37], [5.21, 3.182, 11.867], [8.038, 7.598, 5.167], [1.598, 0.23, 5.417], [6.657, 4.666, 8.764], [1.607, 3.85, 6.175], [4.051, 5.562, 8.686], [10.165, 6.702, 6.533], [6.602, 9.758, 5.646], [7.134, 1.07, 10.78], [1.216, 6.734, 6.093], [2.506, 0.49, 12.4], [4.871, 6.757, 15.473], [5.142, 9.778, 9.605], [2.69, 1.112, 6.25], [6.192, 5.958, 12.19], [1.417, 5.912, 9.653], [9.679, 0.022, 11.151], [4.767, 8.879, 10.945], [1.781, 9.746, 11.634], [8.066, 5.465, 8.684], [4.819, 3.74, 10.382], [8.211, 0.319, 11.747], [8.619, 6.443, 6.131], [5.19, 9.317, 8.018], [2.451, 5.576, 8.441], [8.099, 9.102, 5.797], [5.564, 3.96, 23.016], [4.095, 7.461, 24.403], [2.799, 2.214, 24.778], [5.683, 4.426, 18.646], [5.241, 9.21, 24.828], [6.486, 5.757, 21.165], [4.248, 3.539, 16.041], [8.094, 3.962, 22.826], [0.175, 3.794, 19.663], [6.681, 5.71, 23.306], [1.43, 2.214, 23.303], [2.596, 0.419, 19.501], [0.762, 5.182, 14.36], [6.931, 9.3, 21.271], [1.431, 9.212, 23.301], [2.421, 3.893, 20.47], [10.492, 2.21, 24.83], [0.513, 0.526, 20.351], [7.427, 5.826, 17.304], [2.8, 9.215, 24.776], [2.798, 5.717, 24.777], [4.094, 0.46, 24.406], [5.668, 3.93, 20.526], [0.362, 1.43, 18.394], [4.024, 0.505, 20.932], [2.62, 3.326, 18.575], [0.896, 6.218, 18.743], [5.816, 7.316, 19.217], [7.545, 6.38, 19.321], [2.844, 7.462, 22.818], [2.799, 7.61, 19.67], [5.239, 5.71, 24.828], [8.108, 4.201, 19.753], [8.049, 5.713, 24.782], [6.658, 2.211, 21.238], [2.286, 1.6, 17.921], [0.314, 3.963, 23.016], [6.373, 10.015, 17.216], [0.315, 7.463, 23.015], [10.493, 9.212, 24.828], [9.345, 7.462, 24.408], [9.316, 6.4, 20.628], [8.964, 3.797, 17.001], [5.203, 5.1, 16.843], [3.43, 5.859, 17.536], [0.686, 7.357, 20.404], [4.093, 3.96, 24.406], [8.095, 0.462, 22.824], [1.004, 9.247, 21.214], [8.051, 2.214, 24.783], [8.096, 7.461, 22.824], [9.227, 2.721, 18.701], [4.093, 2.625, 20.752], [6.682, 2.212, 23.308], [4.26, 9.15, 21.251], [5.182, 1.783, 17.47], [1.199, 5.527, 21.256], [2.844, 0.463, 22.82], [5.566, 0.462, 23.016], [9.347, 0.461, 24.407], [0.316, 0.462, 23.012], [1.43, 5.714, 23.302], [4.62, 7.257, 20.753], [5.241, 2.211, 24.833], [6.682, 9.212, 23.306], [7.612, 0.471, 20.636], [5.568, 7.461, 23.015], [9.344, 3.962, 24.41], [8.05, 9.215, 24.781], [9.604, 4.507, 21.118], [2.842, 3.962, 22.822], [10.492, 5.712, 24.831], [10.447, 7.389, 14.077], [0.969, 6.887, 16.299], [9.455, 5.709, 13.327], [3.158, 1.338, 16.145], [0.566, 8.745, 18.655], [9.38, 3.865, 12.753], [4.941, 6.889, 12.659], [1.044, 6.609, 14.815], [4.553, 2.019, 15.924], [9.242, 9.979, 19.617], [8.016, 4.78, 16.292], [6.188, 0.689, 18.05], [1.49, 2.137, 21.229], [6.747, 4.123, 15.78], [3.186, 8.403, 16.375], [5.612, 0.427, 19.507], [8.736, 5.499, 15.176], [5.39, 1.51, 14.856], [3.962, 5.248, 20.682], [9.549, 9.095, 18.286], [9.395, 9.814, 17.03], [2.559, 6.95, 14.412], [4.17, 8.765, 13.987], [9.343, 1.752, 20.623], [2.22, 7.157, 17.858], [7.511, 1.45, 18.535], [3.78, 7.757, 15.127], [8.716, 7.829, 18.546]]}, "structure_after_r2SCAN": {"cell_angstrom": [10.5, 10.5, 30.0], "elements": "O O O O O O O O O Si O O Si Si O Si Si Si O O O O O O O Si O O O O O Si O O O O O O O O O O Si Si Si O Si O O O Si O O O Si Si O O Si Si Si O Si O Si Si O O Si O Si Si O Hf O O O O O O O Hf Hf O O O Hf Hf O Hf O O O Hf Hf O Hf O O O Hf O O O O O O Hf O O O O Hf O O Hf O Hf Hf O O O O Hf O Hf O O O O O Hf O Hf Hf O Hf Hf O Hf O Hf O O O O Ta O O O O P P O P P O O O O O O O P O O O O Ta O P O", "tags": "1001000100101011101011011101100011011110001100100000001011101111101100002221211212211121211222111111121212112122211111221221121112222212212221221111111111111111111111111111", "positions_angstrom": [[2.328, 2.169, 10.355], [7.977, 2.748, 6.794], [0.426, 9.484, 7.376], [2.476, 8.35, 11.944], [2.584, 2.646, 5.667], [4.185, 0.449, 6.128], [9.515, 9.741, 5.19], [1.21, 2.877, 12.617], [2.039, 4.202, 7.693], [7.746, 1.691, 7.99], [0.175, 9.681, 12.054], [6.371, 1.012, 7.533], [2.587, 0.91, 9.372], [0.568, 9.525, 5.75], [5.828, 4.448, 12.627], [5.303, 5.022, 9.56], [10.341, 3.037, 11.764], [9.56, 9.828, 8.164], [6.558, 10.296, 9.988], [1.297, 8.131, 5.253], [8.974, 6.124, 9.862], [4.155, 0.588, 9.545], [8.597, 4.931, 5.553], [10.449, 6.167, 11.846], [7.588, 2.088, 9.584], [2.455, 2.066, 11.99], [0.085, 3.268, 6.165], [7.607, 6.333, 12.647], [5.904, 6.142, 10.569], [8.351, 9.051, 7.409], [9.152, 0.88, 7.994], [5.559, 10.349, 6.786], [3.781, 2.768, 12.54], [10.445, 3.959, 10.454], [2.138, 6.81, 7.428], [1.806, 10.114, 10.002], [9.574, 9.652, 9.768], [6.132, 1.905, 11.762], [10.124, 1.572, 11.1], [9.245, 4.48, 8.137], [2.243, 1.184, 7.819], [7.773, 6.522, 7.504], [10.463, 5.565, 10.348], [4.06, 8.276, 12.308], [9.147, 3.828, 6.628], [1.614, 5.299, 5.37], [5.165, 3.187, 11.858], [8.038, 7.598, 5.167], [1.598, 0.23, 5.417], [6.657, 4.666, 8.764], [1.607, 3.85, 6.175], [4.051, 5.562, 8.686], [10.165, 6.702, 6.533], [6.602, 9.758, 5.646], [7.102, 1.08, 10.79], [1.216, 6.734, 6.093], [2.461, 0.48, 12.373], [4.601, 6.894, 15.463], [5.106, 9.79, 9.599], [2.69, 1.112, 6.25], [6.094, 5.984, 12.176], [1.406, 5.892, 9.658], [9.627, 0.022, 11.156], [4.702, 8.894, 10.931], [1.724, 9.744, 11.602], [8.066, 5.465, 8.684], [4.816, 3.714, 10.354], [8.16, 0.301, 11.755], [8.619, 6.443, 6.131], [5.19, 9.317, 8.018], [2.451, 5.576, 8.441], [8.099, 9.102, 5.797], [5.135, 4.239, 23.004], [3.666, 7.739, 24.392], [2.37, 2.492, 24.767], [5.297, 4.665, 18.637], [4.812, 9.489, 24.817], [6.075, 6.036, 21.149], [3.871, 3.738, 15.998], [7.665, 4.24, 22.814], [-0.244, 4.074, 19.655], [6.252, 5.989, 23.295], [1.001, 2.492, 23.292], [2.192, 0.708, 19.505], [0.536, 5.311, 14.524], [6.499, 9.567, 21.259], [1.003, 9.491, 23.289], [2.008, 4.168, 20.453], [10.064, 2.489, 24.818], [0.122, 0.793, 20.34], [7.082, 6.029, 17.248], [2.371, 9.494, 24.764], [2.369, 5.995, 24.766], [3.666, 0.739, 24.394], [5.252, 4.205, 20.526], [-0.036, 1.7, 18.392], [3.635, 0.772, 20.932], [2.205, 3.566, 18.566], [0.569, 6.474, 18.716], [5.44, 7.582, 19.196], [7.156, 6.635, 19.269], [2.416, 7.741, 22.807], [2.453, 7.888, 19.635], [4.81, 5.988, 24.817], [7.701, 4.465, 19.751], [7.62, 5.992, 24.771], [6.232, 2.472, 21.228], [1.881, 1.854, 17.894], [-0.115, 4.242, 23.005], [5.967, 10.245, 17.257], [-0.114, 7.741, 23.004], [10.064, 9.491, 24.817], [8.916, 7.74, 24.397], [8.912, 6.677, 20.581], [8.588, 3.996, 16.996], [4.85, 5.267, 16.805], [3.085, 6.069, 17.501], [0.289, 7.624, 20.356], [3.664, 4.238, 24.395], [7.666, 0.741, 22.812], [0.598, 9.51, 21.199], [7.622, 2.493, 24.772], [7.667, 7.74, 22.813], [8.829, 2.961, 18.7], [3.667, 2.907, 20.75], [6.253, 2.491, 23.297], [3.826, 9.416, 21.256], [4.692, 1.971, 17.485], [0.78, 5.806, 21.243], [2.415, 0.741, 22.808], [5.138, 0.741, 23.005], [8.918, 0.739, 24.396], [-0.113, 0.741, 23.001], [1.001, 5.992, 23.291], [4.258, 7.536, 20.741], [4.812, 2.49, 24.822], [6.254, 9.49, 23.294], [7.202, 0.732, 20.626], [5.14, 7.74, 23.004], [8.916, 4.24, 24.398], [7.621, 9.493, 24.77], [9.19, 4.786, 21.102], [2.413, 4.241, 22.81], [10.063, 5.991, 24.819], [10.209, 7.476, 14.004], [0.658, 7.208, 16.284], [9.326, 5.729, 13.31], [2.709, 1.58, 16.087], [0.157, 9.014, 18.652], [9.314, 3.874, 12.762], [4.864, 6.927, 12.666], [0.784, 6.783, 14.842], [4.129, 2.21, 15.907], [8.825, 10.246, 19.599], [7.667, 4.969, 16.245], [5.766, 0.936, 18.059], [1.053, 2.422, 21.222], [6.4, 4.301, 15.744], [2.951, 8.6, 16.329], [5.201, 0.692, 19.522], [8.434, 5.622, 15.123], [5.008, 1.666, 14.893], [3.55, 5.531, 20.665], [9.148, 9.369, 18.266], [9.016, 10.103, 17.016], [2.296, 7.105, 14.416], [3.99, 8.839, 13.937], [8.929, 2.006, 20.61], [1.924, 7.395, 17.841], [7.072, 1.733, 18.508], [3.527, 7.905, 15.105], [8.305, 8.102, 18.494]]}, "run_times": ["melt and quench of 2 cells with the learned potential PET-MAD, 64 runs (172 atoms): 2,113 to 5,304 s each on 4 vCPUs (AMD EPYC, Intel Xeon).", "r²SCAN relaxation, 128 runs (172 atoms): 117 to 1,075 s each on 16 vCPUs (AMD EPYC, Intel Xeon).", "HSE06 single point, 4 runs (172 atoms): 440 to 732 s each on 16 vCPUs (AMD EPYC, Intel Xeon)."]}